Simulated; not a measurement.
{"formula": "In2SeS", "space_group": "P3m1", "property": "relaxed structure and formation energy", "method": {"name": "r²SCAN+rVV10", "program": "dft", "known_error": "On layered crystals in our tests, it missed measured formation enthalpies by 0.08 eV per atom and volumes by 1.9% on average. Its competing phases and elements may have used one too. Put on one zero, their energies agreed within 0.13 meV per atom in nine of ten, but about one magnetic run in fifty ended in another state."}, "notes": ["A learned potential took the relaxation's first steps, and DFT finished it. No distortion of lower symmetry was looked for, except any that an order of spins or orbitals brings, so the crystal may be unstable against one.", "The hull is built from a list of measured and predicted phases of these elements, in the same method. Most of those were relaxed by a learned potential and then loosely by DFT, which in a few left the potential's cell as it was.", "A label such as In1 counts that element's sites, in the structure's order.", "The formation energy is relative to fcc In, trigonal Se and orthorhombic S₈.", "Our list of phases has no other structure of this formula, so none was compared."], "caution": "Some of these results are doubtful; see the notes after them.", "values": {"formation_energy_eV_per_atom": -0.521, "energy_above_hull_meV_per_atom": 159, "cohesive_energy_eV_per_atom": 3.29, "band_gap_eV": 0.75, "gap_is_direct": false, "least_direct_gap_eV": 1.63, "density_g_per_cm3": 4.39, "volume_Å3_per_atom": 32.18, "magnetic_order": "none", "dimensions_of_bonding": 2, "is_polar": true, "nearest_neighbours_Å": {"In–S": 2.4, "In–Se": 2.63}, "neighbours": {"In1": "3 S at 2.78 Å [InS₃ trigonal pyramid]", "In2": "1 S at 2.40 Å and 3 Se at 2.63 Å [InSSe₃ tetrahedron, angles 99 to 118°]", "Se": "3 In at 2.63 Å", "S": "4 In (1 at 2.40 and 3 at 2.78 Å)"}, "lowest_mixture_of_other_formulas": [{"formula": "InS", "space_group": "Pnnm", "share_of_atoms": 0.5, "formation_energy_eV_per_atom": -0.706, "structure_is_from": "the Materials Project"}, {"formula": "InSe", "space_group": "R3m", "share_of_atoms": 0.5, "formation_energy_eV_per_atom": -0.654, "structure_is_from": "the Materials Project"}], "energy_above_that_mixture_meV_per_atom": 159}, "structure": {"cell": {"a": 4.01, "c": 9.244}, "sites": [["In", "1a", 0, 0, 0], ["In", "1b", "1/3", "2/3", 0.4262], ["Se", "1a", 0, 0, 0.5609], ["S", "1b", "1/3", "2/3", 0.1664]], "relaxed_in": "r²SCAN+rVV10", "before_relaxation": {"source": "a calculated one from the Alexandria database", "space_group": "P3m1", "cell": {"a": 4.107, "c": 9.474}, "sites": [["In", "1a", 0, 0, 0], ["In", "1b", "1/3", "2/3", 0.417], ["Se", "1a", 0, 0, 0.5481], ["S", "1b", "1/3", "2/3", 0.1612]]}}, "notes_on_the_results": {"notes": ["In a separate calculation of its elastic constants at 0 K, a strain lowered the structure's energy, so it came out mechanically unstable. These values are for it undistorted.", "Through its 3 S, In1 shares corners with 9 In (In–S–In 92 to 124°). Through its 3 Se and 1 S, In2 shares corners with 9 In (In–Se/S–In 99 to 124°).", "The strongest bonds, judged by their lengths, form layers, and the shortest contact between those is In–Se at 4.06 Å.", "No moments survive from a start with parallel spins.", "The band gap is indirect, from K to A. The least direct gap lies at A.", "At its size, the gap in r²SCAN+rVV10 is typically 20 to 40% too narrow, by our tests, and can be under half the real one."]}, "run_times": {"relaxation_and_ground_state": ["The learned potential PET-MAD, first guess at the structure, which DFT may not use (4 atoms): 8 s on 4 vCPUs (Intel Xeon).", "r²SCAN+rVV10 single point (4 atoms, 72 k-points, spin-polarised): 7 s on 4 vCPUs (Intel Xeon 6975P-C).", "r²SCAN+rVV10 relaxation (4 atoms, 144 k-points, 7 steps): 8 s on 4 vCPUs (AMD EPYC 9R45).", "r²SCAN+rVV10 relaxation (4 atoms, 324 k-points, 2 steps): 4 s on 16 vCPUs (AMD EPYC).", "r²SCAN+rVV10 single point with band energies, 2 runs (4 atoms, 243 k-points): 6 s (bands at 18 k-points) and 8 s (bands at 111 k-points) on 4 vCPUs.", "Together these used 3.5 vCPU-minutes."]}}